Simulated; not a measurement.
{"material": "amorphous SiO₂/largely crystalline HfO₂ with an oxide layer of 50% La and 50% Ra", "family": "dipole layers between amorphous silica and largely crystalline hafnia", "design": {"dopant": "La", "codopant": "Ra", "share": 50}, "added_cations_1e14_per_cm2": {"La": 3.63, "Ra": 3.63}, "method": "Learned potentials made this structure. NEP89 quenched the two films, and PET-MAD relaxed them, and then, with every mass set to 25 u, melted the middle of the stack at 5000 K, held it at 3200 K for 4.5 ps, cooled it to 1400 K in 9 ps and then to 100 K, and relaxed it. r²SCAN at 500 eV (PAW, Γ point, dipole correction) then relaxed it for up to 12 steps, towards 0.12 eV/Å. Atoms tagged 0 stayed where the potentials put them, and those tagged 2 moved as one body. The undoped stacks' and crystalline oxides' values were calculated beforehand in the DFT code, with the same PAW files. A threshold shift is the vacuum step of a blank, which is the same stack with a layer of HfO₂, less this stack's.", "check_against_measurements": "This method missed its check: for six elements, differences between mean shifts were 0.32 V off, where 0.25 was allowed and predicting no change gives 0.44. That supports a large change's direction, and not its size. The other quantities are unchecked. No measured shift was compared for Ra.", "limits": "There is no silicon channel, gate metal or fixed charge, and the layer was put at the interface by hand. The potentials have no explicit long-range electrostatics. PET-MAD's energies favour large dipoles more than r²SCAN's do, so it probably exaggerates differences between layers. The slab's free faces can set its gap. The melt's height is fixed by an assumed volume for each oxide, which the added thickness mostly repeats.", "note": "This is one small glass. Its step scatters from glass to glass by 0.6 to 1.2 V, depending on the layer, so only the mean of many is a prediction. A state's shares are as the DFT code divides it among the atoms, and another division would give other shares.", "zero_of_the_shifts": "The blank only adds HfO₂ to HfO₂, which should shift nothing, yet its vacuum step lies 0.26 ± 0.05 V from that of the stack with no layer, for an unknown cause. So the zero of these shifts is unsure by about that much, and those from the blank were mostly more negative than the measured ones.", "threshold_shift_of_all_cells_V": {"mean": -1.103, "standard_error": 0.084, "cells": 127, "mean_from_the_stack_with_no_layer": -0.842}, "r2SCAN": {"vacuum_step_hafnia_less_silica_eV": -0.881, "slab_gap_eV": 3.731, "highest_filled_state_shares": {"O": 0.92, "Si": 0.0, "Hf": 0.02, "Ra": 0.02, "La": 0.03}, "lowest_empty_state_shares": {"O": 0.58, "Si": 0.03, "Hf": 0.27, "Ra": 0.04, "La": 0.07}, "threshold_shift_V": -0.471, "largest_force_left_eV_per_angstrom": 0.041, "dopants": {"La": {"effective_coordination_number": 4.39, "oxygen_bond_angstrom": 2.363, "share_of_its_oxygens_on_Si": 0.6, "share_of_its_oxygens_on_Hf": 0.33}, "Ra": {"effective_coordination_number": 7.34, "oxygen_bond_angstrom": 2.884, "share_of_its_oxygens_on_Si": 0.38, "share_of_its_oxygens_on_Hf": 0.66}}, "Si_O_Si_bridges": 41, "oxygens_on_one_Si": 14, "O_O_bonds": 0}, "structure_from_the_learned_potentials": {"cell_angstrom": [10.5, 10.5, 30.0], "elements": "O O O O Si O O Si O Si O Si O O O O O Si Si O O Si Si Si O Si O O O Si O O O Si Si O O O Si O Si O O Si O Si O O Si O O O O O Si O O O O O O Si O Si Si O O O Si O O Si O O Hf O O O O O Hf O Hf Hf O O O Hf Hf O Hf Hf O O Hf Hf O O O O O O O O O Hf O O Hf Hf O O O O O O O Hf O O O Hf Hf Hf O Hf Hf O O O Hf O O O Hf O O O Hf O Hf O Hf O O O O Ra Ra O O La O Ra O La La Ra O O O La", "tags": "111010101100111010101010011111110101000001110000000000011001110011110001112212122212112122222111111122121221212212112121112111222212211221112122111111111111111111", "positions_angstrom": [[4.268, 4.911, 11.802], [7.68, 8.146, 9.927], [7.884, 3.994, 12.028], [5.884, 2.443, 5.706], [0.344, 1.322, 11.499], [0.564, 1.267, 5.621], [3.914, 1.365, 12.474], [8.22, 1.629, 8.506], [1.784, 2.329, 14.181], [4.814, 5.198, 10.301], [4.979, 0.571, 7.472], [3.121, 4.092, 7.889], [10.196, 0.385, 14.695], [0.377, 8.025, 10.253], [1.294, 6.112, 9.26], [8.508, 2.124, 5.467], [7.061, 6.334, 14.042], [9.2, 8.319, 6.084], [1.569, 7.756, 9.121], [8.0, 7.351, 5.478], [5.263, 0.525, 10.15], [5.835, 0.018, 8.725], [9.136, 10.329, 13.501], [1.862, 1.843, 8.984], [3.276, 1.653, 5.838], [4.458, 7.856, 9.203], [8.055, 2.266, 10.011], [3.614, 4.836, 9.275], [0.492, 2.894, 11.823], [0.002, 6.364, 10.259], [4.737, 3.834, 14.228], [9.079, 6.082, 9.544], [7.012, 6.582, 7.755], [2.562, 1.111, 13.4], [3.934, 6.487, 6.376], [2.97, 8.312, 9.771], [9.583, 1.3, 7.703], [5.411, 6.386, 5.682], [4.66, 1.943, 6.656], [0.157, 7.94, 5.434], [6.974, 6.236, 6.153], [9.5, 0.67, 12.099], [3.148, 2.017, 10.027], [7.084, 3.368, 10.799], [1.915, 0.639, 7.892], [9.534, 1.0, 6.1], [1.792, 3.168, 8.021], [2.84, 7.321, 5.517], [8.152, 7.243, 8.715], [7.395, 0.229, 8.318], [2.162, 9.77, 5.631], [4.149, 7.168, 7.818], [7.429, 4.682, 5.835], [3.195, 5.057, 6.601], [1.643, 8.293, 6.014], [5.715, 2.625, 11.352], [5.029, 6.821, 10.297], [9.048, 9.944, 5.832], [7.467, 2.858, 7.748], [5.807, 8.361, 12.931], [6.286, 4.573, 9.972], [4.464, 1.669, 10.965], [4.41, 3.12, 7.745], [1.981, 0.748, 6.247], [3.959, 4.932, 13.404], [0.606, 1.347, 9.901], [5.505, 8.966, 8.825], [2.331, 5.037, 13.534], [7.337, 3.072, 6.14], [9.196, 7.953, 7.687], [1.437, 8.235, 7.611], [5.775, 7.337, 14.184], [9.496, 8.916, 18.598], [2.79, 3.686, 18.495], [2.204, 0.525, 24.138], [0.452, 6.924, 24.562], [9.453, 6.287, 19.539], [2.208, 9.772, 22.553], [8.904, 3.612, 18.825], [5.705, 9.779, 22.55], [9.204, 0.526, 24.136], [5.705, 7.252, 22.751], [9.281, 9.692, 20.347], [5.704, 0.529, 24.134], [4.018, 8.569, 20.866], [0.439, 3.465, 20.56], [5.704, 2.002, 22.744], [0.567, 4.295, 13.089], [7.456, 8.366, 23.034], [7.455, 4.484, 24.507], [5.704, 5.779, 24.139], [0.456, 3.112, 23.036], [3.956, 4.483, 24.51], [0.49, 8.51, 20.874], [0.158, 2.068, 15.586], [8.86, 4.721, 20.46], [4.397, 5.7, 20.114], [5.72, 7.758, 18.443], [4.404, 0.858, 16.873], [8.574, 0.942, 19.599], [0.455, 4.482, 24.507], [9.205, 7.247, 22.741], [6.785, 2.028, 15.78], [7.458, 6.926, 24.561], [1.845, 6.093, 19.49], [7.456, 3.116, 23.033], [2.205, 7.245, 22.748], [2.501, 7.914, 15.372], [3.954, 8.364, 23.038], [0.453, 7.383, 18.915], [7.455, 9.734, 24.509], [0.453, 9.731, 24.504], [7.405, 3.222, 20.994], [2.205, 1.995, 22.746], [9.48, 8.76, 13.285], [3.959, 3.207, 20.962], [3.953, 6.924, 24.566], [5.666, 4.133, 20.358], [9.206, 1.998, 22.746], [7.324, 4.616, 16.499], [0.557, 0.476, 20.079], [2.358, 4.428, 20.293], [3.954, 3.115, 23.035], [5.671, 7.332, 20.27], [7.019, 5.708, 20.308], [3.2, 1.798, 18.012], [2.204, 5.775, 24.139], [5.704, 4.53, 22.552], [3.954, 1.675, 24.562], [3.956, 9.733, 24.511], [7.406, 2.94, 17.409], [7.454, 1.676, 24.559], [9.202, 9.775, 22.551], [0.291, 7.202, 16.983], [10.172, 1.98, 19.011], [9.206, 4.524, 22.55], [0.455, 1.673, 24.565], [3.309, 0.734, 19.64], [2.241, 9.685, 20.342], [9.947, 3.705, 14.625], [9.204, 5.778, 24.133], [5.815, 2.978, 18.689], [0.456, 8.361, 23.033], [2.207, 4.524, 22.554], [5.742, 8.16, 15.568], [9.311, 1.964, 17.061], [4.416, 6.401, 14.009], [7.995, 7.14, 16.978], [5.929, 0.478, 20.192], [3.005, 10.452, 14.402], [2.023, 8.817, 18.568], [7.063, 3.817, 14.228], [1.544, 0.491, 12.25], [2.555, 8.166, 12.829], [0.032, 5.808, 11.779], [5.535, 0.107, 15.012], [1.217, 9.239, 16.277], [3.707, 6.446, 17.124], [7.623, 0.08, 13.91], [7.419, 8.628, 20.837], [1.304, 1.554, 17.288], [7.885, 7.594, 12.069]]}, "structure_after_r2SCAN": {"cell_angstrom": [10.5, 10.5, 30.0], "elements": "O O O O Si O O Si O Si O Si O O O O O Si Si O O Si Si Si O Si O O O Si O O O Si Si O O O Si O Si O O Si O Si O O Si O O O O O Si O O O O O O Si O Si Si O O O Si O O Si O O Hf O O O O O Hf O Hf Hf O O O Hf Hf O Hf Hf O O Hf Hf O O O O O O O O O Hf O O Hf Hf O O O O O O O Hf O O O Hf Hf Hf O Hf Hf O O O Hf O O O Hf O O O Hf O Hf O Hf O O O O Ra Ra O O La O Ra O La La Ra O O O La", "tags": "111010101100111010101010011111110101000001110000000000011001110011110001112212122212112122222111111122121221212212112121112111222212211221112122111111111111111111", "positions_angstrom": [[4.32, 4.904, 11.791], [7.706, 8.165, 9.918], [7.902, 3.963, 12.012], [5.884, 2.443, 5.706], [0.239, 1.427, 11.407], [0.564, 1.267, 5.621], [3.842, 1.429, 12.482], [8.22, 1.629, 8.506], [1.603, 2.511, 14.02], [4.827, 5.184, 10.284], [4.979, 0.571, 7.472], [3.121, 4.092, 7.889], [9.98, 0.617, 14.587], [0.328, 8.075, 10.178], [1.259, 6.116, 9.291], [8.508, 2.124, 5.467], [6.774, 6.619, 13.811], [9.2, 8.319, 6.084], [1.556, 7.745, 9.117], [8.0, 7.351, 5.478], [5.267, 0.551, 10.148], [5.835, 0.018, 8.725], [9.164, 10.377, 13.372], [1.862, 1.843, 8.984], [3.276, 1.653, 5.838], [4.451, 7.841, 9.212], [8.052, 2.248, 10.005], [3.604, 4.841, 9.27], [0.289, 3.006, 11.666], [-0.085, 6.42, 10.23], [4.462, 3.945, 14.238], [9.064, 6.052, 9.437], [7.012, 6.582, 7.755], [2.416, 1.252, 13.346], [3.934, 6.487, 6.376], [2.962, 8.277, 9.78], [9.583, 1.3, 7.703], [5.411, 6.386, 5.682], [4.66, 1.943, 6.656], [0.157, 7.94, 5.434], [6.974, 6.236, 6.153], [9.403, 0.718, 11.957], [3.144, 2.012, 10.024], [7.086, 3.342, 10.801], [1.915, 0.639, 7.892], [9.534, 1.0, 6.1], [1.792, 3.168, 8.021], [2.84, 7.321, 5.517], [8.152, 7.243, 8.715], [7.395, 0.229, 8.318], [2.162, 9.77, 5.631], [4.149, 7.168, 7.818], [7.429, 4.682, 5.835], [3.195, 5.057, 6.601], [1.643, 8.293, 6.014], [5.733, 2.593, 11.411], [5.085, 6.797, 10.254], [9.048, 9.944, 5.832], [7.467, 2.858, 7.748], [5.325, 8.634, 12.866], [6.258, 4.487, 9.933], [4.453, 1.679, 10.985], [4.41, 3.12, 7.745], [1.981, 0.748, 6.247], [3.76, 5.03, 13.326], [0.568, 1.376, 9.83], [5.482, 8.975, 8.85], [2.147, 5.139, 13.261], [7.337, 3.072, 6.14], [9.196, 7.953, 7.687], [1.437, 8.235, 7.611], [5.421, 7.526, 14.046], [9.27, 9.002, 18.342], [2.64, 3.826, 18.256], [1.958, 0.577, 23.897], [0.206, 6.976, 24.321], [9.173, 6.356, 19.328], [1.962, 9.824, 22.313], [8.626, 3.648, 18.612], [5.459, 9.831, 22.309], [8.957, 0.578, 23.895], [5.459, 7.304, 22.51], [9.026, 9.738, 20.106], [5.458, 0.581, 23.894], [3.752, 8.63, 20.649], [0.203, 3.513, 20.318], [5.458, 2.054, 22.504], [0.368, 4.374, 12.98], [7.209, 8.418, 22.793], [7.209, 4.535, 24.266], [5.458, 5.83, 23.898], [0.21, 3.163, 22.795], [3.71, 4.535, 24.27], [0.237, 8.559, 20.64], [0.016, 2.262, 15.498], [8.595, 4.774, 20.218], [4.128, 5.748, 19.925], [5.453, 7.896, 18.304], [4.382, 0.969, 16.728], [8.322, 0.989, 19.387], [0.208, 4.533, 24.266], [8.959, 7.299, 22.5], [6.723, 2.091, 15.438], [7.212, 6.978, 24.32], [1.59, 6.166, 19.302], [7.209, 3.168, 22.792], [1.958, 7.296, 22.507], [2.17, 8.04, 15.213], [3.707, 8.416, 22.797], [0.191, 7.42, 18.699], [7.209, 9.786, 24.268], [0.207, 9.783, 24.264], [7.139, 3.282, 20.759], [1.958, 2.046, 22.505], [9.749, 8.875, 13.229], [3.726, 3.234, 20.726], [3.706, 6.976, 24.325], [5.412, 4.17, 20.101], [8.96, 2.049, 22.505], [7.088, 4.641, 16.337], [0.305, 0.525, 19.889], [2.152, 4.51, 20.051], [3.708, 3.167, 22.795], [5.418, 7.378, 20.086], [6.754, 5.748, 20.018], [3.111, 1.934, 17.794], [1.958, 5.827, 23.898], [5.458, 4.582, 22.311], [3.708, 1.726, 24.321], [3.71, 9.785, 24.27], [7.18, 2.942, 17.178], [7.207, 1.728, 24.318], [8.956, 9.827, 22.31], [0.014, 7.199, 16.788], [9.937, 2.035, 18.843], [8.959, 4.576, 22.309], [0.208, 1.725, 24.324], [3.044, 0.799, 19.368], [1.996, 9.749, 20.087], [9.805, 3.892, 14.58], [8.958, 5.829, 23.892], [5.54, 3.0, 18.427], [0.209, 8.413, 22.792], [1.961, 4.575, 22.314], [5.455, 8.305, 15.452], [9.126, 2.014, 16.896], [4.138, 6.516, 13.916], [7.676, 7.201, 16.891], [5.651, 0.496, 19.934], [2.782, 10.633, 14.407], [1.752, 8.866, 18.336], [6.799, 4.032, 14.082], [1.446, 0.633, 12.172], [2.094, 8.248, 12.706], [-0.109, 5.942, 11.76], [5.302, 0.174, 14.8], [0.835, 9.294, 16.093], [3.391, 6.598, 16.99], [7.57, -0.259, 13.553], [7.188, 8.669, 20.623], [1.178, 1.71, 17.122], [7.599, 8.185, 12.144]]}, "run_times": ["melt and quench of 2 cells with the learned potential PET-MAD, 64 runs (162 atoms): 2,928 to 5,736 s each on 4 vCPUs (AMD EPYC, Intel Xeon).", "r²SCAN relaxation, 128 runs (162 atoms): 255 to 2,929 s each on 16 vCPUs (AMD EPYC, Intel Xeon).", "HSE06 single point, 4 runs (162 atoms): 498 to 577 s each on 16 vCPUs (AMD EPYC)."]}